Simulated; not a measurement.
{"formula": "CdPo", "space_group": "F-43m", "property": "Seebeck coefficient against doping and temperature", "of": {"carriers": "electrons"}, "method": {"name": "Boltzmann equation at a constant relaxation time, on r²SCAN's bands with spin–orbit coupling and without rVV10", "program": "The DFT code and BoltzTraP2 26.3.1", "known_error": "In our tests on six undoped semimetals at 300 K, it had the wrong sign in four, and missed the measured coefficients by 9 to 177 μV/K. In later tests with the DFT code on ScAs and WSi₂, whose bands overlap by over 1 eV, it had the right signs, and missed their small coefficients by up to 7 μV/K. In our tests on 18 doped crystals with gaps under 1 eV in r²SCAN, it missed 76 measured coefficients by 24 μV/K in the median, and nine in ten by under 100."}, "notes": ["BoltzTraP2 interpolated the bands from 75 k-points that symmetry leaves distinct, and misses further points near the edges by about 1 meV.", "The undoped values hang on the gap, and the coefficient above all on the assumption that electrons and holes have the same relaxation time.", "Each mass is that of one parabolic band with as many electrons and the same conductivity or Seebeck coefficient. Those are of the electrons alone, and count the undoped crystal's own among them.", "While one sign of carrier conducts, the coefficient depends on how the relaxation time changes with energy, and not on its length. The second set of values has scattering in proportion to the density of states, which in doped crystals missed measurements by more, nearly always falling short, and sometimes had the wrong sign.", "Doping only moves the Fermi level in the static crystal's bands, which is crude at 10²¹ per cm³. Phonon drag and polarons are left out, and whether the crystal can be so doped or so heated isn't calculated.", "The remaining notes are on the crystal's structure and ground state.", "Nearly all the compounds of Po from which the hull is built are copies of like elements' compounds, so a missing competing phase is likelier than usual."], "caution": "Some of these results are doubtful; see the notes after them.", "values": {"net_doping_per_cm3": [1e+18, 1e+19, 1e+20, 1e+21], "seebeck_coefficient_microvolt_per_K": {"300 K": [-74, -73, -24, null], "600 K": [-55, -92, -49, null], "900 K": [-47, -76, -82, null]}, "seebeck_coefficient_with_scattering_by_density_of_states_microvolt_per_K": {"300 K": [-89, -35, -1, null], "600 K": [-85, -63, -3, null], "900 K": [-79, -68, -8, null]}, "conductivity_over_relaxation_time_1e18_per_ohm_m_s": {"300 K": [0.7, 2.0, 12, null], "600 K": [1.8, 2.4, 12, null], "900 K": [3.1, 3.5, 12, null]}, "undoped_seebeck_coefficient_microvolt_per_K": {"300 K": -54, "600 K": -48, "900 K": -43}, "undoped_seebeck_coefficient_with_scattering_by_density_of_states_microvolt_per_K": {"300 K": -97, "600 K": -88, "900 K": -80}, "undoped_conductivity_over_relaxation_time_1e18_per_ohm_m_s": {"300 K": 0.64, "600 K": 1.7, "900 K": 3.1}, "undoped_carriers_of_each_sign_per_cm3": {"300 K": 2.2e+18, "600 K": 7e+18, "900 K": 1.4e+19}, "fermi_level_above_the_conduction_band_bottom_eV": {"300 K": [0.05, 0.14, 0.47, null], "600 K": [0.09, 0.14, 0.46, null], "900 K": [0.12, 0.15, 0.43, null]}, "conductivity_mass_in_electron_masses": {"300 K": [0.12, 0.14, 0.23, null], "600 K": [0.15, 0.15, 0.24, null], "900 K": [0.17, 0.18, 0.24, null]}, "seebeck_mass_in_electron_masses": {"300 K": [0.11, 0.12, 0.17, null], "600 K": [0.12, 0.13, 0.18, null], "900 K": [0.14, 0.14, 0.21, null]}, "highest_power_factor_over_relaxation_time_1e10_W_per_m_K2_s": {"300 K": 1.1, "600 K": 3.1, "900 K": 9.0}, "doping_at_that_power_factor_per_cm3": {"300 K": 8e+18, "600 K": 3e+19, "900 K": 1e+20}, "seebeck_coefficient_at_that_power_factor_microvolt_per_K": {"300 K": -79, "600 K": -77, "900 K": -80}, "gap_of_these_bands_eV": 0.0}, "structure": {"cell": {"a": 6.706}, "sites": [["Cd", "4a", 0, 0, 0], ["Po", "4c", 0.25, 0.25, 0.25]], "relaxed_in": "r²SCAN+rVV10", "starting_structure": "a measured one from the Crystallography Open Database"}, "ground_state": {"method": "r²SCAN+rVV10", "program": "dft", "energy_above_hull_meV_per_atom": 0, "magnetic_order": "none"}, "notes_on_the_results": {"notes": ["The undoped crystal's own electrons and holes change the coefficient by 10 μV/K or more up to 10¹⁸ per cm³ at 300 K, up to 10¹⁹ at 600 K and up to 10¹⁹ at 900 K, and the second set's often at heavier doping and lower temperature too. Those values hang on the gap, and on giving electrons and holes the same relaxation time. r²SCAN can close a real gap. HSE06 gives these bands no gap.", "The bands have next to no gap or overlap, against a gap or overlap of under 0.05 eV without spin–orbit coupling. A narrow gap or an overlap can change much with the method, and these results with it.", "Within 0.3 eV of their bottom, the conduction bands have minima at Γ (one valley).", "If the real crystal has a gap, even HSE06 may leave it too narrow or closed, since the structure was relaxed without one, which can move the bonds that set it.", "A null Seebeck coefficient at one doping is where the Fermi level would lie over 0.5 eV beyond the gap, which wasn't calculated.", "The highest power factor is sought among the dopings of 10¹⁷ to 10²¹ per cm³ that give the coefficient the carriers' own sign, and leave the Fermi level within 0.5 eV of the gap. At 900 K it is still rising at one of those limits. At 300, 600 and 900 K its coefficient is under 100 μV/K in size, so the carriers' own conduction of heat would leave a poor thermoelectric.", "The remaining notes are on the crystal's structure and ground state.", "The ground state's bands, in r²SCAN+rVV10, touch or overlap only slightly, and that functional can close a real gap."]}, "run_times": {"this_property": ["r²SCAN single point, 2 runs (2 atoms): 2 s (5×5×5 k-mesh) and 10 s (14×14×14 k-mesh) on 4 vCPUs (Intel Xeon).", "r²SCAN single point with band energies, 3 runs (2 atoms, 9×9×9 k-mesh): from 5 s (bands at 2 k-points) to 11 s (bands at 332 k-points) on 4 vCPUs (Intel Xeon), summing to 23 s.", "r²SCAN+SOC single point with band energies, 4 runs (2 atoms, 9×9×9 k-mesh): from 18 s (bands at 29 k-points) to 31 s (bands at 16 k-points) on 4 vCPUs (Intel Xeon), summing to 1.8 min.", "BoltzTraP2, band interpolation and Boltzmann transport (2 atoms, 6 bands, 75 irreducible k-points): 11 s on 4 vCPUs (AMD EPYC).", "BoltzTraP2, band interpolation and search for valleys (2 atoms, 6 bands, 75 irreducible k-points): 15 s on 4 vCPUs (AMD EPYC).", "Together these used 11 vCPU-minutes."]}}